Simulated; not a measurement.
{"formula": "KYb3F10", "space_group": "Fm-3m", "property": "band gap and magnetic moments under pressure", "method": {"name": "r²SCAN, from cells of slightly less and more volume with the shape and atoms relaxed, at 0 K", "program": "dft", "known_error": "In our tests of r²SCAN on nine mostly stiff crystals without moments, the gap's dE/d ln V was on average 1.0 eV from the measured one and its dE/dP 7 meV per GPa, though a soft crystal's error per GPa can be many times that, and those tests say nothing of a magnet's slopes."}, "notes": ["The slopes leave out spin–orbit coupling, which can change them.", "The remaining notes are on the crystal's structure and ground state.", "r²SCAN binds trivalent Yb too weakly, by about 0.6 eV for each Yb atom beyond its usual error, and divalent YbCl₂ by 0.4, in our tests against measurement. It also puts Yb's filled 4f levels too high, which narrows the gap of a compound of divalent Yb or closes it.", "Beside the open 4f shell of trivalent Ce, Eu or Yb, the gap in r²SCAN usually opens at the 4f levels, and was 4 to 8 times too narrow in our tests on five oxides.", "With spin–orbit coupling a gap in r²SCAN is usually too narrow, so it needn't be nearer the real one than the gap without.", "r²SCAN can choose the wrong magnetic order, or give one to a crystal that really has none."], "caution": "Some of these results are doubtful; see the notes after them.", "structure": {"cell": {"a": 11.385}, "sites": [["K", "8c", 0.25, 0.25, 0.25], ["Yb", "24e", 0.2597, 0, 0], ["F", "32f", 0.3877, 0.3877, 0.3877], ["F", "48h", 0, 0.1655, 0.1655]], "relaxed_in": "r²SCAN", "starting_structure": "a measured one from the Crystallography Open Database"}, "values": {"gap_slope_with_pressure_meV_per_GPa": 0.0, "gap_slope_with_log_volume_eV": 0.0, "least_direct_gap_slope_with_log_volume_eV": -0.15, "log_moment_slope_with_log_volume": 0.0, "hydrostatic_bulk_modulus_GPa": 102}, "ground_state": {"method": "r²SCAN", "program": "dft", "energy_above_hull_meV_per_atom": 0, "band_gap_eV": 1.18, "band_gap_with_spin_orbit_eV": 0.83, "magnetic_order": "ferromagnetic", "kind_of_order_is_decided_in_this_method": false}, "notes_on_the_results": {"notes": ["With 2% less and more volume (steps of 0.02 in ln V), and the shape and atoms relaxed, in the same magnetic order, the pressure changes by +2.12 and −1.94 GPa, which is a bulk modulus of 102 GPa.", "The r²SCAN gap changes by 0 meV when squeezed and by 0 meV when stretched, so dE/d ln V is 0.00 eV and dE/dP is 0.0 meV per GPa.", "The least direct gap changes by +3 meV when squeezed and by −3 meV when stretched, so its dE/d ln V is −0.15 eV and its dE/dP is 1.4 meV per GPa.", "The integral of the spin density's size, which is 0.22 μB per atom, changes by −0.01% when squeezed and by +0.01% when stretched, so d ln m/d ln V is 0.00. The net moment doesn't change.", "Its elastic constants didn't settle whether the structure is mechanically stable, and these results are for it with its symmetry kept.", "A slope of under 1 eV in the volume is within the method's error, so even its sign is unsure.", "The remaining notes are on the crystal's structure and ground state.", "The magnetic order is undecided, since the lowest states are too close to rank with confidence.", "The ground state's band edges weren't searched for again with spin–orbit coupling, so its gap with that may be too wide."]}, "run_times": {"this_property": ["r²SCAN relaxation in a fixed cell, 3 runs (28 atoms, 5×5×5 k-mesh, spin-polarised): from 75 s (4 steps) to 1.8 min (5 steps) on 16 vCPUs (Intel Xeon), summing to 4.3 min.", "r²SCAN single point with band energies, 3 runs (28 atoms, 5×5×5 k-mesh, spin-polarised): from 12 s (bands at 9 k-points) to 16 s (bands at 8 k-points) on 16 vCPUs (AMD EPYC), summing to 44 s.", "Together these used 80 vCPU-minutes."]}}